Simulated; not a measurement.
{"formula": "FeTi2(PO4)3", "space_group": "R-3c", "property": "surface energy and work function", "of": {"face": "(1 0 -1 4)", "termination": "O, with TiO at 0.35 Å beneath it as cut"}, "method": {"name": "r²SCAN on a slab", "program": "dft", "known_error": "In our r²SCAN tests on four faces of Fe and Ni, work functions were 0.25 to 1.0 eV too low, and Fe's mean surface energy matched measurement; other magnets' are untested."}, "notes": ["The slab was started in the crystal's magnetic order, and no other was tried at the face.", "The surface stress is rough: in our test on one face of a metal, it went from 0.8 to 1.9 N/m with the mesh and the thickness.", "The moments are sizes, for each element's outermost atoms, however deep those lie. Each is within a sphere whose radius is about 0.4 of its atom's shortest bond, so a change in that bond at the face changes the value by that alone.", "The cut isn't flat, but goes round some atoms.", "The cut breaks 7.6 Ti–O (2.03 to 2.04 Å) and 3.8 Fe–O (2.14 Å) bonds per nm², for the two new faces together.", "In r²SCAN+U (U = 2.5 eV on Fe and 1.4 eV on Ti) the crystal has a gap of 0.27 eV. Here it's relaxed and cut without the U, which our slabs keep only for closed shells, or for magnets with a clear gap. The slab's d or f electrons may still have settled in other orbitals than the crystal's, which isn't checked directly.", "The slab's atoms weren't shaken in DFT, so any distortion that orders the orbitals at the face may have been missed. In our tests with a U on six faces whose ions have a choice of orbitals, shaking lowered two surface energies, by 12 and 23%.", "The slab is bare and stoichiometric. A learned potential (PET-OMat) chose its cut and starting positions, from which r²SCAN relaxed it. A reconstruction may have been missed, and no other thickness was tried.", "The remaining notes are on the crystal's structure and ground state.", "r²SCAN can choose the wrong magnetic order, or give one to a crystal that really has none."], "caution": "The crystal's structure or ground state is in some doubt; see the notes after the results.", "values": {"surface_energy_J_per_m2": 0.58, "work_function_eV": 4.6, "tensile_surface_stress_averaged_over_directions_N_per_m": 0.7, "outer_atoms_move_out_from_slab_middle_A": {"O": -0.14}, "moment_within_spheres_of_topmost_atoms_μB": {"Ti": 0.63, "Fe": 3.32}, "their_moment_within_spheres_in_the_crystal_μB": {"Ti": 0.33, "Fe": 3.46}}, "structure": {"cell": {"a": 8.628, "c": 20.443}, "sites": [["Fe", "6b", 0, 0, 0], ["Ti", "12c", 0, 0, 0.1418], ["P", "18e", 0.2924, 0, 0.25], ["O", "36f", 0.0073, 0.1953, 0.3111], ["O", "36f", 0.0194, 0.1863, 0.9243]], "relaxed_in": "r²SCAN", "starting_structure": "a calculated one from the Materials Project", "slab": {"atoms": 144, "thickness_A": 16.8, "surface_cell": {"a": 8.63, "b": 12.13, "gamma": 90.0}}}, "ground_state": {"method": "r²SCAN", "program": "dft", "energy_above_hull_meV_per_atom": 21, "magnetic_order": "ferrimagnetic", "kind_of_order_is_decided_in_this_method": false}, "notes_on_the_results": {"notes": ["The slab has a gap of 0.15 eV, at whose middle the Fermi level is taken.", "The remaining notes are on the crystal's structure and ground state.", "The magnetic order is undecided, since the lowest states are too close to rank with confidence.", "A distortion to a lower symmetry strains the crystal by up to 0.5% and shifts atoms by up to 0.03 Å, which is averaged out in the structure that is given.", "Without a U, the gap in r²SCAN of a compound with moments on an open d shell can be several times too narrow."]}, "run_times": {"this_property": ["The learned potential PET-OMat, first guess at the structure, which DFT may not use (72 atoms): 29 s on 4 vCPUs (AMD EPYC).", "The learned potential PET-OMat, screening and relaxations of candidate slabs, 5 runs: from 10 s (at most 96 atoms) to 12 min (at most 198 atoms, 6 faces) on 16 vCPUs, summing to 26 min.", "r²SCAN relaxation in a fixed cell, 3 runs (spin-polarised, cell with vacuum): from 5.6 min (72 atoms, 25 k-points, 7 steps) to 20 min (144 atoms, 15 k-points, 10 steps) on 16 vCPUs (AMD EPYC), summing to 34 min.", "r²SCAN relaxation in a fixed cell, 2 runs (144 atoms, 15 k-points, spin-polarised, cell with vacuum): 22 min (14 steps) and 23 min (8 steps) on 32 vCPUs.", "r²SCAN single point (144 atoms, 35 k-points, spin-polarised, cell with vacuum): 9.0 min on 32 vCPUs (AMD EPYC).", "r²SCAN single point, 7 runs (spin-polarised): from 7.5 min (72 atoms, 294 k-points) to 28 min (144 atoms, 28 k-points, cell with vacuum) on 16 vCPUs (AMD EPYC), summing to 84 min.", "r²SCAN single point with band energies (144 atoms, 35 k-points, bands at 14 k-points, spin-polarised, cell with vacuum): 13 min on 32 vCPUs (AMD EPYC).", "r²SCAN single point with band energies (72 atoms, 49 k-points, bands at 20 k-points, spin-polarised, cell with vacuum): 7.0 min on 16 vCPUs (AMD EPYC).", "Together these used 76 vCPU-hours.", "These runs were for 5 cuts of its faces together."]}}